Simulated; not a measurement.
{"formula": "ZnS", "space_group": "P6_3mc", "property": "relaxed structure and ground state", "method": {"name": "PBE0", "program": "dft", "in_general": "The crystal is relaxed with density functional theory in a plane-wave PAW code, using PBE0, a hybrid functional with a quarter of exact exchange, with spin. DFT starts from a learned potential's guess (PET-MAD or PET-OMat) where that lies near the starting structure, and from the starting structure too where the guess goes far. A few collinear magnetic orders are tried wherever a moment survives, and the relaxation keeps the starting symmetry unless such an order lowers it. All this is at 0 K, for perfectly ordered crystals, without zero-point energy, spin–orbit coupling, a Hubbard U or long-range dispersion forces. Here r²SCAN relaxes each crystal first and searches its magnetic orders. PBE0 then relaxes it again on a coarser k-mesh, and its energy is corrected to the usual mesh by the change that r²SCAN shows between the two. In HSE06, where we tested it, that leaves an error of about 2 meV per atom in an insulator, and up to 20 in a metal. Where both functionals give a crystal no moments and a gap of over 0.15 eV, and r²SCAN shows that the coarser mesh displaces its structure, that is corrected in the same way."}, "values": {"volume_Å3_per_atom": 19.92, "density_g_per_cm3": 4.06, "formation_energy_eV_per_atom": -0.98, "band_gap_eV": 4.03, "least_direct_gap_eV": 4.03, "magnetic_order": "none"}, "structure": {"cell": {"a": 3.831, "c": 6.271}, "sites": [["Zn", "2b", "1/3", "2/3", 0], ["S", "2b", "1/3", "2/3", 0.3748]], "relaxed_in": "PBE0", "starting_structure": "a measured one from the Crystallography Open Database", "before_relaxation": {"space_group": "P6_3mc", "cell": {"a": 3.823, "c": 6.261}, "sites": [["Zn", "2b", "1/3", "2/3", 0], ["S", "2b", "1/3", "2/3", 0.3748]]}}, "measured": ["Measured at an unlisted temperature: a = 3.823 Å and c = 6.261 Å (Kisi and Elcombe, Acta Crystallographica C, 1989; COD 1100044). The relaxed volume is 0.6% larger. In the measured cell, the relaxed fractional coordinates put every atom within 0.01 Å of its measured place."], "notes_on_the_results": {"notes": ["Relaxed ZnS: space group P6_3mc, 4 atoms in the primitive cell, 19.92 Å³ per atom, 4.06 g/cm³", "Neighbours: Zn has 4 S at 2.35 Å [ZnS₄ tetrahedron]. S has 4 Zn at 2.35 Å. The shortest Zn–Zn distance is 3.83 Å.", "Formation energy: −0.980 eV per atom, from hcp Zn (space group P6_3/mmc) and orthorhombic S₈ (space group Fddd).", "Magnetism: no moments.", "r²SCAN had relaxed the crystal to 19.59 Å³ per atom.", "Band gap (PBE0): 4.03 eV, direct, at Γ. On this structure r²SCAN's gap is 2.70 eV, and direct."]}, "run_times": {"this_calculation": ["r²SCAN single point, 4 runs (4 atoms): from 3 s to 9 s (both of those: 600 k-points) on 4 vCPUs (Intel Xeon), summing to 24 s.", "r²SCAN relaxation (4 atoms, 144 k-points, 4 steps): 5 s on 4 vCPUs (Intel Xeon 6975P-C).", "PBE0 relaxation (4 atoms, 75 k-points, 4 steps): 20 s on 16 vCPUs (Intel Xeon).", "r²SCAN single point with band energies, 2 runs (4 atoms, 144 k-points): 5 s (bands at 3 k-points) and 11 s (bands at 88 k-points) on 4 vCPUs (Intel Xeon).", "PBE0 single point (4 atoms, 144 k-points): 6 s on 16 vCPUs (Intel Xeon).", "Together these used 9.9 vCPU-minutes."]}}